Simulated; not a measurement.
{"formula": "K2Li14Zr3O14", "space_group": "Immm", "property": "refractive index and optical absorption", "method": {"name": "r²SCAN by independent particles, moved to HSE06's gap, without excitons, local fields, phonons or spin–orbit coupling", "program": "dft", "known_error": "In our tests on 54 crystals with direct gaps over 1.2 eV, it missed the refractive index measured below the gap by 3% on average, while Abbe numbers were about a quarter too high, and absorption near the edge was often only half the measured."}, "notes": ["The onsets share the error of HSE06's gap. In our tests on 19 crystals other than halides to which it gave over 6 eV, HSE06 missed the measured gap, mostly an edge of absorption, by 0.65 eV on average, and was usually too narrow.", "The remaining notes are on the crystal's structure and ground state.", "The gap in r²SCAN is typically 20 to 30% too narrow, by our tests."], "values": {"refractive_index_at_long_wavelengths": 1.76, "electronic_permittivity": 3.11, "refractive_index_at_589_nm": 1.79, "refractive_index_at_589_nm_by_polarisation": {"along a": 1.79, "along b": 1.79, "along c": 1.78}, "birefringence_at_long_wavelengths": 0.009, "birefringence_at_589_nm": 0.01, "abbe_number": 43, "onset_of_direct_absorption_at_1_per_μm_eV": 6.28, "onset_above_band_gap_eV": 0.15, "onset_of_direct_absorption_at_10_per_μm_eV": 6.7, "direct_absorption_at_589_nm_per_μm": 0, "efficiency_of_an_ideal_solar_cell_0.5_μm_thick_by_direct_absorption_percent": 0.0}, "structure": {"cell": {"a": 7.25, "b": 7.773, "c": 12.468}, "sites": [["K", "4e", 0.2623, 0, 0], ["Li", "4g", 0, 0.3458, 0], ["Li", "8l", 0, 0.3581, 0.2706], ["Li", "16o", 0.2274, 0.3411, 0.1354], ["Zr", "2c", 0.5, 0.5, 0], ["Zr", "4i", 0, 0, 0.2277], ["O", "4f", 0.2121, 0.5, 0], ["O", "8l", 0, 0.1799, 0.3721], ["O", "8l", 0, 0.2093, 0.129], ["O", "8m", 0.2863, 0, 0.2453]], "relaxed_in": "r²SCAN", "starting_structure": "a measured one from the Crystallography Open Database"}, "ground_state": {"method": "r²SCAN", "program": "dft", "energy_above_hull_meV_per_atom": 0, "magnetic_order": "none"}, "notes_on_the_results": {"notes": ["Every transition is moved up by 0.91 eV, which makes the least direct gap 6.16 eV, as in HSE06. The band gap in HSE06 is 6.13 eV, and without phonons nothing is absorbed between the two.", "The transition across r²SCAN's least direct gap, at Γ, is weak: its Kane energy 2|p|²/m is 0.56 eV, as a mean over polarisations (1.7 along a, 0.00 along b and 0.00 along c). That is summed over the 2 transitions within about 0.03 eV of the lowest. The first transition at that point whose mean Kane energy is 1 eV or more lies 0.18 eV higher.", "Some polarisation reaches 1 per μm at 6.19 eV, and at 6.35 eV all of them do, a spread of 0.16 eV. By axis, it is first reached at 6.19 eV along a, 6.28 eV along b and 6.35 eV along c.", "Up to 13 eV, the mean ε₂, smoothed, has peaks of 4.6 at 7.3 eV, 4.0 at 9.4 eV and 3.8 at 11.7 eV."]}, "run_times": {"this_property": ["HSE06 single point with band energies (33 atoms, 16 k-points, bands at 6 k-points): 29 s on 16 vCPUs (AMD EPYC).", "r²SCAN single point with independent-particle optics, 2 runs (33 atoms, 48 k-points): 25 s (1 k-point for the optics, 71 empty bands) and 9.2 min (99 empty bands) on 4 vCPUs (AMD EPYC).", "Together these used 46 vCPU-minutes."]}}